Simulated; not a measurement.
{"formula": "Ba4Sc3UO12", "space_group": "Im-3m", "property": "plasma frequency and Fermi velocity", "method": {"name": "r²SCAN", "program": "The DFT code and BoltzTraP2 26.3.1", "known_error": "In our tests on 28 metals, its plasma frequencies missed the measured ones by 13% in the median and were mostly too high, most of all in the magnets Fe and FeSn, at 1.7 and 2.6 times the measured."}, "notes": ["BoltzTraP2 interpolated the bands from 195 irreducible k-points. The sums over the Fermi surface are at 300 K, without spin–orbit coupling. The plasma frequency is Drude's, unscreened. All electrons are taken to have one mean free path λ, which isn't calculated. Correlations that make electrons heavier are left out.", "In reality an actinide's 5f bands are much changed by spin–orbit coupling and by correlation, which are left out, so these figures are only a rough guide wherever those bands reach the Fermi level.", "These are the figures of the magnetic order that is given, and can change much with that order.", "The remaining notes are on the crystal's structure and ground state.", "Without a U, r²SCAN can turn an insulating oxide or halide with moments into a metal.", "r²SCAN can give a metal moments that are too large, or that the real one lacks, and can choose the wrong order."], "caution": "The crystal's structure or ground state is in some doubt; see the notes after the results.", "values": {"plasma_frequency_eV": 0.68, "rms_fermi_velocity_1e5_m_per_s": 0.55, "resistivity_times_mean_free_path_1e-16_ohm_m2": 63.6, "spin_polarisation_of_current_percent": -100}, "structure": {"cell": {"a": 8.409}, "sites": [["Ba", "8c", 0.25, 0.25, 0.25], ["Sc", "6b", 0, 0.5, 0.5], ["U", "2a", 0, 0, 0], ["O", "12d", 0.25, 0, 0.5], ["O", "12e", 0.2453, 0, 0]], "relaxed_in": "r²SCAN", "starting_structure": "a calculated one from the Alexandria database"}, "ground_state": {"method": "r²SCAN", "program": "dft", "energy_above_hull_meV_per_atom": 50, "magnetic_order": "ferromagnetic"}, "notes_on_the_results": {"notes": ["The mean plasma frequency is 0.00 eV for the majority spin and 0.68 eV for the minority spin, which add in squares. In these sums the two spins have 0.00 and 0.88 states per eV and atom. With one relaxation time, the current's spin polarisation is 100%, in favour of the minority spin.", "The remaining notes are on the crystal's structure and ground state.", "The ground state's Fermi level lies less than 0.1 eV below a gap of about 1.5 eV, with 1 hole between them for every 20 atoms. A functional without exact exchange, or a high symmetry, can spread out a carrier that the real crystal traps."]}, "run_times": {"this_property": ["r²SCAN single point with band energies, 7 runs (20 atoms, 7×7×7 k-mesh, spin-polarised): from 7 s (bands at 20 k-points) to 67 s (bands at 320 k-points) on 16 vCPUs, summing to 3.5 min.", "BoltzTraP2, band interpolation and Boltzmann transport, 4 runs (20 atoms, 15 bands): from 5 s (35 irreducible k-points) to 8 s (195 irreducible k-points) on 4 vCPUs (AMD EPYC), summing to 26 s.", "Together these used 59 vCPU-minutes."]}}